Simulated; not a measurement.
{"formula": "Sn7SBr12", "space_group": "R-3", "property": "orbital make-up of the electronic states", "method": {"name": "r²SCAN+rVV10, with Löwdin's projections of the states", "program": "our DFT code", "known_error": "In our tests on 61 crystals, our DFT code and VASP agreed within 0.05 eV on a centre and 1 point on a share nine times in ten, but another choice of orbitals often changes a share by 10 to 60% of itself, and typically moves a centre by 0.1 eV, or by 0.3 for an early metal's d and 0.7 for a metal's p."}, "notes": ["Our DFT code projects the states on free atoms' orbitals, made orthogonal by Löwdin's method, and our own script averages over energy, so counts and shares are approximate.", "A shell's centre is the mean energy of the middle 80% of its filled states, over all its element's atoms, and its marks are the means around their 10% and 90% points. Its count includes its share of the bonds, so a formally empty shell has one too.", "Energies are from the valence-band top, and states are counted down to −17 eV. A shell may have gaps between its marks, so its centre is a mean and needn't be a level. Weight in a distant band can pull a mark far out, and the centre too.", "The shares of the highest filled and the lowest empty state are means over any states that are degenerate with them. Those within 0.3 eV can differ, since a flatter band nearby can outweigh that state.", "The rest of the states lies in shells that aren't named, such as most elements' outer s, or in no orbital, as between the atoms.", "These states are calculated without spin–orbit coupling, which would split Br 4p and Sn 5p.", "The remaining notes are on the crystal's structure and ground state.", "The gap of a halide in r²SCAN+rVV10 is typically 25 to 35% too narrow, by our tests."], "values": {"filled_shells": {"Sn 5s": {"electrons_per_atom": 2.0, "centre_eV": -5.49, "lower_mark_eV": -7.9, "upper_mark_eV": -0.6}, "Sn 5p": {"electrons_per_atom": 1.5, "centre_eV": null, "lower_mark_eV": null, "upper_mark_eV": -2.3}, "S 3p": {"electrons_per_atom": 4.7, "centre_eV": -2.88, "lower_mark_eV": -6.1, "upper_mark_eV": -0.6}, "Br 4p": {"electrons_per_atom": 5.3, "centre_eV": -2.87, "lower_mark_eV": -4.8, "upper_mark_eV": -1.4}}, "shares_within_0.3_eV_of_the_valence_band_top_percent": {"Br 4p": 48, "Sn 5s": 33, "S 3p": 15, "Sn 5p": 3, "the rest": 2}, "shares_within_0.3_eV_of_the_conduction_band_bottom_percent": {"Sn 5p": 74, "Br 4p": 9, "Sn 5s": 1, "the rest": 15}, "shares_of_the_highest_filled_state_percent": {"Br 4p": 45, "Sn 5s": 33, "S 3p": 18, "Sn 5p": 1, "the rest": 2}, "shares_of_the_lowest_empty_state_percent": {"Sn 5p": 76, "Br 4p": 5, "Sn 5s": 2, "the rest": 16}}, "structure": {"cell": {"a": 15.024, "c": 10.425}, "sites": [["Sn", "3a", 0, 0, 0], ["Sn", "18f", 0.0513, 0.1793, 0.3364], ["S", "3b", 0, 0, 0.5], ["Br", "18f", 0.0261, 0.592, 0.1579], ["Br", "18f", 0.0455, 0.1793, 0.8323]], "relaxed_in": "r²SCAN+rVV10", "starting_structure": "a calculated one from the Alexandria database"}, "ground_state": {"method": "r²SCAN+rVV10", "program": "our DFT code", "energy_above_hull_meV_per_atom": 70, "magnetic_order": "none"}, "notes_on_the_results": {"notes": ["Part of Sn 5p lies far down, among the s bands, which pull its lower mark down to −14.6 eV, and can pull its centre too, which comes out at −4.80 eV, so neither is given as a value."]}, "run_times": {"this_property": ["Our DFT code, r²SCAN+rVV10 single point with density of states (20 atoms, 3×3×3 k-mesh, 7×7×7 k-mesh for the density of states): 46 s on 16 vCPUs (Intel Xeon)."]}}